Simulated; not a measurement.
{"formula": "HgCr2S4", "space_group": "Fd-3m", "property": "the optical frequencies, with the atoms that move in each", "method": {"name": "lattice dynamics at Γ, starting from the crystal as relaxed in LDA", "program": "our DFT code", "run_in": "LDA", "as_run": ["Our DFT code calculated the vibrations at Γ by perturbation theory in LDA, for the relaxed crystal, in its magnetic order and averaged over that order's domains."], "in_general": "The harmonic frequencies at the zone centre of the primitive cell are calculated in the ground state's own method and magnetic order, for a metal or an insulator. They leave out the longitudinal shift, anharmonicity and the rest of the zone, so they can't show that a crystal is stable. Against 15 or more crystals' measurements, r²SCAN's and HSE06's highest frequency was typically 2 or 3% off, more if soft. Our DFT code gives the force constants, or VASP the forces on displaced atoms, from which our own scripts take them. The scripts impose the crystal's symmetry and the acoustic sum rule, and find the modes."}, "notes": ["Our DFT code calculated the vibrations at Γ by perturbation theory in LDA, for the relaxed crystal, in its magnetic order and averaged over that order's domains."], "values": {"lowest_optical_vibration_at_Γ_in_cm⁻¹": 69, "highest_vibration_at_Γ_without_the_longitudinal_shift_in_cm⁻¹": 391}, "structure": {"origin_choice": 2, "cell": {"a": 10.029}, "sites": [["Hg", "8a", 0.125, 0.125, 0.125], ["Cr", "16d", 0.5, 0.5, 0.5], ["S", "32e", 0.2665, 0.2665, 0.2665]], "relaxed_in": "LDA", "starting_structure": "a calculated one from the Materials Project"}, "notes_on_the_results": {"notes": ["Optical vibrations at Γ in cm⁻¹, each with the element that has the largest share of its kinetic energy: 69 (×3, 96% Hg), 71 (×3, 43% Hg), 126 (×3, 55% Cr), 185 (×2, 74% Cr), 216 (×3, 65% Cr), 243 (×3, 100% S), 263 (×2, 100% S), 269 (84% Cr), 276 (×3, 99% S), 300 (×3, 55% S), 305 (×2, 74% S), 326 (×3, 53% Cr), 347 (×3, 97% S), 372 (×3, 69% S), 389 (84% S), 391 (100% S). In a polar crystal these are the transverse frequencies.", "Each element's frequency in cm⁻¹, if one of its atoms moved in every primitive cell, all in step, with the other atoms held, as a root mean square over sites and directions: Hg 91, Cr 245 and S 288. The root mean square of all the frequencies at Γ, with the three acoustic ones as zero, is 256 cm⁻¹."]}, "run_times": {"this_calculation": ["Our DFT code, LDA DFPT Γ-point phonons with their ground state (28 atoms, 72 k-points, spin-polarised): 41 min on 16 vCPUs (AMD EPYC)."]}}